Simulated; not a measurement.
{"formula": "CuZn2F6", "space_group": "Pnnm", "property": "magnetic ground state among collinear orders", "method": {"name": "r²SCAN+U (U = 3 eV on Cu)", "program": "dft", "known_error": "It can choose the wrong order, or give one to a crystal that really has none, and on three antiferromagnets of divalent Cu in our tests, r²SCAN with a U made the strongest coupling 1.3 to 1.9 times the measured one. Its competing phases and elements may have used any of our builds. Put on one zero, their energies agreed within 0.13 meV per atom in nine of ten, but about one magnetic run in fifty ended in another state."}, "notes": ["The moments are spins alone, and a site's is that within a sphere whose radius is about 0.4 of its atom's shortest bond.", "A label such as F1 counts that element's sites, in the structure's order.", "In our tests on five chlorides and bromides, the gap in r²SCAN with a U was up to 1.5 eV too narrow. We have tested no fluoride, whose gap may be several eV too narrow."], "caution": "Some of these results are doubtful; see the notes after them.", "values": {"magnetic_order": "ferromagnetic", "kind_of_order_is_decided_in_this_method": false, "net_moment_μB_per_formula_unit": 1.0, "magnetisation_T": 0.11, "site_moments_μB": {"Cu": 0.81, "F1": 0.05}}, "structure": {"cell": {"a": 4.731, "b": 5.186, "c": 8.841}, "sites": [["Cu", "2a", 0, 0, 0], ["Zn", "4f", 0, 0.5, 0.1883], ["F", "4g", 0.1917, 0.3185, 0], ["F", "8h", 0.2383, 0.8248, 0.1706]], "relaxed_in": "r²SCAN+U (U = 3 eV on Cu)", "starting_structure": "a calculated one from the Alexandria database"}, "ground_state": {"method": "r²SCAN+U", "program": "dft", "energy_above_hull_meV_per_atom": 37}, "notes_on_the_results": {"notes": ["The lowest orders that were compared lie within 1 meV per magnetic atom of each other, so in this method the crystal would order only below about 10 K, if at all, unless other pairs of spins couple more strongly.", "The crystal's relaxation began in space group P2_1/c with 18 atoms in the primitive cell, and ended within 0.03 Å of the higher symmetry of space group Pnnm.", "Another structure of this formula, one from Alexandria in space group P4_2/mnm, lies 24 meV per atom below the crystal.", "The magnetic order is undecided, since the lowest states are too close to rank with confidence. One of them has opposed spins and no net moment, and the values are for another.", "This is the lowest state found from seven collinear starts. With the two compared states relaxed and with the full k-points, the best other state, in which the share of Cu–Cu pairs that are opposed is none at 4.73 Å, all at 5.19 Å and half at 5.64 Å, lies within 0.1 meV per Cu of it.", "The electrons with a U may settle in several states, and this is the lowest that a search found in this cell."]}}